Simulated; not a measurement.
{"formula": "Rh2MnAl", "space_group": "Fm-3m", "property": "magnetocrystalline anisotropy and orbital moments", "method": {"name": "r²SCAN with spin–orbit coupling, in the projected form, by second variation, summed by tetrahedra", "program": "dft", "known_error": "On 20 ferromagnetic metals in our tests, given their measured structures and orders, it had the measured easy direction for 16 and the anisotropy constant within a factor of two for 10, but another order can reverse its sign. r²SCAN has no unique form for spins that can tilt. On 60 random magnets with small cells, in the DFT code but with smearing, older PAW data and coarser k-meshes, the spin–orbit part in its multicollinear form, which we trust less, differed from the projected form's by a median of 21%, and had the other sign for 6. In the projected form, second variation came within 10% of self-consistent runs for 56 of the 58 of those that had both."}, "notes": ["In the calculated order, spins are opposed in half of the Mn–Mn pairs at 4.25 Å and in all at 6.01 Å. The real crystal's pattern can be another.", "The anisotropy is for 0 K, and includes the dipolar energy. We haven't tested the orbital moments against measurements.", "The remaining notes are on the crystal's structure and ground state.", "r²SCAN can give a metal moments that are too large, or that the real one lacks, and can choose the wrong order."], "values": {"anisotropy_constant_MJ_per_m3": 0.78, "anisotropy_energy_meV_per_magnetic_atom": 0.27, "easy_axis": "[1 1 −1]", "direction_is_clear_of_the_k_point_error": true, "orbital_moments_μB": {"spins along [1 1 −1]": {"Rh": -0.004, "Mn": 0.019}, "spins along [1 −1 0]": {"Rh": 0.003, "Mn": 0.021}}}, "structure": {"cell": {"a": 6.013}, "sites": [["Rh", "8c", 0.25, 0.25, 0.25], ["Mn", "4a", 0, 0, 0], ["Al", "4b", 0.5, 0.5, 0.5]], "relaxed_in": "r²SCAN", "starting_structure": "a calculated one from the Materials Project"}, "ground_state": {"method": "r²SCAN", "program": "dft", "energy_above_hull_meV_per_atom": 0, "magnetic_order": "antiferromagnetic"}, "notes_on_the_results": {"notes": ["Spin–orbit coupling is added to the collinear state by second variation. In r²SCAN the spin moments within atomic spheres are Rh ±0.13, Mn ±3.88 μB.", "The easy axis is [1 1 −1]. Spins at right angles to it, along [1 −1 0], cost 0.266 meV per magnetic atom more, so K = 0.78 MJ/m³, to within about 0.05 from the k-points and how they are summed. The order has less symmetry than the crystal, and this is for the domain whose spins are reversed by the shortest step along [110] and kept by that along [011].", "In meV per magnetic atom, the energy along [1 −1 0] less that along [1 1 −1] is made of +0.366 from spin–orbit coupling in second variation with smearing, +0.004 from removing the smearing and −0.103 from the dipolar fields between the atoms (without a sample's shape). Half the change in each element's spin–orbit energy is Rh +0.347, Mn +0.015, Al +0.000. That splits what two elements cause together equally between them, and would add up to the first part if second order were exact.", "Orbital moments are means over a site's atoms, projected on orthogonalised (Löwdin) atomic orbitals, in second variation, and positive where parallel to the atom's spin.", "The dipolar part is summed over the spin density of the run without spin–orbit coupling. It leaves out each atom's field on itself, taking an atom to be all the points that lie nearest to it.", "In its projected form, r²SCAN sees the spin density only along the direction that is being tested, so a tilt of the spins away from that direction has no exchange field.", "The finest k-mesh has 3,136 points. The directions' energies are summed on it by tetrahedra, which have no smearing but converge more slowly with the k-mesh. The density, the spin and orbital moments and the elements' shares have a Gaussian smearing of 0.1 eV. The PAW data and the cutoff, of 528 eV, are the defaults of the DFT code."]}, "run_times": {"this_property": ["r²SCAN single point (8 atoms, 392 k-points, spin-polarised): 10 s on 4 vCPUs (Intel Xeon).", "NumPy and SciPy, dipolar sum over the spin density: 2 s on 4 vCPUs (Intel Xeon).", "r²SCAN single point with force-theorem magnetic anisotropy, continued from the converged state, 2 runs (8 atoms, 392 k-points, spin-polarised): 38 s and 2.0 min (3,136-point k-mesh for the non-self-consistent bands) on 4 vCPUs (Intel Xeon).", "Together these used 12 vCPU-minutes."]}}